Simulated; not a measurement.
{"material": "arsenene on MoSi₂N₄", "family": "stacked monolayers of unlike semiconductors", "design": {"first": "MoSi2N4", "second": "arsenene"}, "what": "The band offsets of one monolayer on another. The barrier for an electron is the second sheet's conduction edge less the first's, and for a hole the first's valence edge less the second's. Where a sheet's two faces are of different elements, the one named last faces the other sheet. A polar sheet's free structure may be given either way up. No sheet's stability was tested. Structures are Cartesian, in Å.", "method": "Each free sheet is relaxed in r²SCAN+rVV10 within its structure type, after a rough relaxation in PBEsol. Its band edges against the vacuum are HSE06's, with r²SCAN's shift by spin–orbit coupling. A slightly strained common cell, relaxed in r²SCAN+rVV10, adds the dipole that joining makes. It stands for a twisted or incommensurate stack, on which the spacing and binding depend. The sheets' mixing of states and screening of each other are left out, as are excitons, and an alloy is one ordered cell. All is in VASP, without spin polarisation.", "check_against_measurements": {"summary": "No barrier for electrons was scored against a measurement in this family. Five between dichalcogenides of Mo, W or Pt were missed by 0.07 eV on average (Baranowski 2017, Li 2021, Catanzaro 2023, Zhao 2024, Zhang 2025). The one that was found for another sheet, from MoS₂ into BN, is converted from two measurements for holes that disagree (Xing 2020, Huberich 2026), and the calculation is 1.3 eV under their mean. The barrier for holes failed its check, mostly through doubtful measurements that it missed by up to 2.8 eV, as from WSe₂ into SnS₂ (Zribi 2019). It was 0.4 to 0.5 eV too small into BN from three dichalcogenides (Ulstrup 2019, Sushko 2020, Magorrian 2022), and 0.4 too large from MoSe₂ into PbI₂ (Xiao 2020). From WS₂ into GaS it is 0.97 eV, against 0.58 for stoichiometric GaS and 0.92 for a sulphur-poor film (Lu 2021). The least change below is a guess from those misses. No binding energy was checked.", "properties": {"barrier for electrons": {"bar": "unchecked", "least_change_taken_as_resolved": "0.6 eV"}}, "failed": {"barrier for holes": "an error in a change of 1.12 eV, against a bar of 0.35 and 1.07 for predicting no change, mostly through three doubtful measurements among nine"}}, "caution": "Some of these results are doubtful; see the notes after them.", "first": {"name": "MoSi2N4", "formula": "MoSi2N4", "structure_type": "seven planes, like MoSi₂N₄", "edges_against_the_facing_vacuum_eV": {"r2SCAN": {"valence": -5.444, "conduction": -3.516}, "HSE06": {"valence": -5.892, "conduction": -3.493}, "HSE06_with_spin_orbit_shift": {"valence": -5.893, "conduction": -3.497}}, "edges_in_this_cell's_zone": ["Γ", "K"], "gap_eV": 2.396, "least_direct_gap_eV": 2.538, "vacuum_rise_from_far_to_facing_side_eV": -0.0, "before_relaxing": {"symbols": ["N", "Si", "N", "Mo", "N", "Si", "N"], "cell": [[2.9484, 0.0, 0.0], [-1.4742, 2.553389, 0.0], [0.0, 0.0, 21.283563]], "positions": [[1.4742, 0.85113, 7.0], [0.0, 1.70226, 7.643982], [0.0, 1.70226, 9.463982], [0.0, 0.0, 10.641782], [0.0, 1.70226, 11.819581], [0.0, 1.70226, 13.639581], [1.4742, 0.85113, 14.283563]]}, "relaxed": {"symbols": ["N", "Si", "N", "Mo", "N", "Si", "N"], "cell": [[2.891217, 0.0, 0.0], [-1.445609, 2.503867, 0.0], [0.0, 0.0, 20.957404]], "positions": [[1.445609, 0.834622, 7.0], [0.0, 1.669245, 7.495911], [0.0, 1.669245, 9.231317], [0.0, -0.0, 10.478702], [0.0, 1.669245, 11.726088], [0.0, 1.669245, 13.461494], [1.445609, 0.834622, 13.957404]]}}, "second": {"name": "arsenene", "formula": "As", "structure_type": "a buckled honeycomb", "edges_against_the_facing_vacuum_eV": {"r2SCAN": {"valence": -5.662, "conduction": -3.724}, "HSE06": {"valence": -5.839, "conduction": -3.596}, "HSE06_with_spin_orbit_shift": {"valence": -5.713, "conduction": -3.596}}, "edges_in_this_cell's_zone": ["Γ", "0.68 Å⁻¹ from Γ"], "gap_eV": 2.117, "least_direct_gap_eV": 2.726, "vacuum_rise_from_far_to_facing_side_eV": 0.0, "before_relaxing": {"symbols": ["As", "As"], "cell": [[3.5224, 0.0, 0.0], [-1.7612, 3.050488, 0.0], [0.0, 0.0, 15.236379]], "positions": [[0.0, 0.0, 7.0], [0.0, 2.033659, 8.236379]]}, "relaxed": {"symbols": ["As", "As"], "cell": [[3.564019, 0.0, 0.0], [-1.78201, 3.086531, 0.0], [0.0, 0.0, 15.377451]], "positions": [[0.0, 0.0, 7.0], [0.0, 2.057687, 8.377451]]}}, "alignment": "type II, with electrons in MoSi₂N₄ and holes in arsenene, 2.05 eV apart", "barriers_from_first_into_second_eV": {"electron": 0.067, "hole": -0.346}, "stack": {"principal_strains": [[0.0129, 0.0129], [-0.0124, -0.0124]], "spacing_A": 3.52, "rigid_binding_meV_per_A2": 15.19, "rise_of_second_sheet_by_the_dipole_eV": 0.166, "before_relaxing": {"symbols": ["N", "Si", "N", "Mo", "N", "Si", "N", "N", "Si", "N", "Mo", "N", "Si", "N", "N", "Si", "N", "Mo", "N", "Si", "N", "N", "Si", "N", "Mo", "N", "Si", "N", "N", "Si", "N", "Mo", "N", "Si", "N", "N", "Si", "N", "Mo", "N", "Si", "N", "N", "Si", "N", "Mo", "N", "Si", "N", "N", "Si", "N", "Mo", "N", "Si", "N", "N", "Si", "N", "Mo", "N", "Si", "N", "N", "Si", "N", "Mo", "N", "Si", "N", "N", "Si", "N", "Mo", "N", "Si", "N", "N", "Si", "N", "Mo", "N", "Si", "N", "N", "Si", "N", "Mo", "N", "Si", "N", "As", "As", "As", "As", "As", "As", "As", "As", "As", "As", "As", "As", "As", "As", "As", "As", "As", "As"], "cell": [[10.559093, 0.0, 0.0], [-5.279545, 9.144441, 0.0], [0.0, 0.0, 25.520855]], "positions": [[-2.842833, 6.799712, 7.0], [-1.218356, 7.268658, 7.495911], [-1.218356, 7.268658, 9.231317], [-2.436713, 8.441022, 10.478702], [-1.218356, 7.268658, 11.726088], [-1.218356, 7.268658, 13.461494], [-2.842833, 6.799712, 13.957404], [-0.0, 6.096294, 7.0], [1.624477, 6.565239, 7.495911], [1.624477, 6.565239, 9.231317], [0.40612, 7.737604, 10.478702], [1.624477, 6.565239, 11.726088], [1.624477, 6.565239, 13.461494], [-0.0, 6.096294, 13.957404], [2.842833, 5.392875, 7.0], [4.467309, 5.861821, 7.495911], [4.467309, 5.861821, 9.231317], [3.248952, 7.034185, 10.478702], [4.467309, 5.861821, 11.726088], [4.467309, 5.861821, 13.461494], [2.842833, 5.392875, 13.957404], [5.685665, 4.689457, 7.0], [7.310142, 5.158402, 7.495911], [7.310142, 5.158402, 9.231317], [6.091785, 6.330767, 10.478702], [7.310142, 5.158402, 11.726088], [7.310142, 5.158402, 13.461494], [5.685665, 4.689457, 13.957404], [-2.030595, 3.986038, 7.0], [-0.406118, 4.454984, 7.495911], [-0.406118, 4.454984, 9.231317], [-1.624475, 5.627348, 10.478702], [-0.406118, 4.454984, 11.726088], [-0.406118, 4.454984, 13.461494], [-2.030595, 3.986038, 13.957404], [0.812238, 3.28262, 7.0], [2.436714, 3.751565, 7.495911], [2.436714, 3.751565, 9.231317], [1.218357, 4.92393, 10.478702], [2.436714, 3.751565, 11.726088], [2.436714, 3.751565, 13.461494], [0.812238, 3.28262, 13.957404], [3.65507, 2.579201, 7.0], [5.279547, 3.048146, 7.495911], [5.279547, 3.048146, 9.231317], [4.06119, 4.220511, 10.478702], [5.279547, 3.048146, 11.726088], [5.279547, 3.048146, 13.461494], [3.65507, 2.579201, 13.957404], [6.497903, 1.875782, 7.0], [8.122379, 2.344728, 7.495911], [8.122379, 2.344728, 9.231317], [6.904022, 3.517093, 10.478702], [8.122379, 2.344728, 11.726088], [8.122379, 2.344728, 13.461494], [6.497903, 1.875782, 13.957404], [9.340735, 1.172364, 7.0], [0.406119, 1.641309, 7.495911], [0.406119, 1.641309, 9.231317], [-0.812238, 2.813674, 10.478702], [0.406119, 1.641309, 11.726088], [0.406119, 1.641309, 13.461494], [9.340735, 1.172364, 13.957404], [1.624475, 0.468945, 7.0], [3.248952, 0.937891, 7.495911], [3.248952, 0.937891, 9.231317], [2.030595, 2.110256, 10.478702], [3.248952, 0.937891, 11.726088], [3.248952, 0.937891, 13.461494], [1.624475, 0.468945, 13.957404], [-0.812238, 8.909968, 7.0], [6.091784, 0.234472, 7.495911], [6.091784, 0.234472, 9.231317], [4.873427, 1.406837, 10.478702], [6.091784, 0.234472, 11.726088], [6.091784, 0.234472, 13.461494], [-0.812238, 8.909968, 13.957404], [2.030595, 8.206549, 7.0], [3.655071, 8.675495, 7.495911], [3.655071, 8.675495, 9.231317], [7.71626, 0.703419, 10.478702], [3.655071, 8.675495, 11.726088], [3.655071, 8.675495, 13.461494], [2.030595, 8.206549, 13.957404], [4.873427, 7.503131, 7.0], [-4.061188, 7.972076, 7.495911], [-4.061188, 7.972076, 9.231317], [0.0, 0.0, 10.478702], [-4.061188, 7.972076, 11.726088], [-4.061188, 7.972076, 13.461494], [4.873427, 7.503131, 13.957404], [-3.209697, 6.266294, 18.520855], [-1.449849, 5.250245, 17.143404], [0.310001, 6.266294, 18.520855], [2.069849, 5.250245, 17.143404], [3.829698, 6.266294, 18.520855], [5.589546, 5.250245, 17.143404], [-1.449848, 3.218147, 18.520855], [0.31, 2.202098, 17.143404], [2.069849, 3.218147, 18.520855], [3.829697, 2.202098, 17.143404], [5.589547, 3.218147, 18.520855], [7.349395, 2.202098, 17.143404], [0.31, 0.17, 18.520855], [-3.209697, 8.298392, 17.143404], [3.829698, 0.17, 18.520855], [0.31, 8.298392, 17.143404], [7.349395, 0.17, 18.520855], [3.829698, 8.298392, 17.143404]]}, "relaxed": {"symbols": ["N", "Si", "N", "Mo", "N", "Si", "N", "N", "Si", "N", "Mo", "N", "Si", "N", "N", "Si", "N", "Mo", "N", "Si", "N", "N", "Si", "N", "Mo", "N", "Si", "N", "N", "Si", "N", "Mo", "N", "Si", "N", "N", "Si", "N", "Mo", "N", "Si", "N", "N", "Si", "N", "Mo", "N", "Si", "N", "N", "Si", "N", "Mo", "N", "Si", "N", "N", "Si", "N", "Mo", "N", "Si", "N", "N", "Si", "N", "Mo", "N", "Si", "N", "N", "Si", "N", "Mo", "N", "Si", "N", "N", "Si", "N", "Mo", "N", "Si", "N", "N", "Si", "N", "Mo", "N", "Si", "N", "As", "As", "As", "As", "As", "As", "As", "As", "As", "As", "As", "As", "As", "As", "As", "As", "As", "As"], "cell": [[10.559093, 0.0, 0.0], [-5.279545, 9.144441, 0.0], [0.0, 0.0, 25.827757]], "positions": [[-2.84253, 6.798989, 7.000029], [-1.218233, 7.26842, 7.482581], [-1.218361, 7.268828, 9.2204], [-2.436809, 8.440804, 10.460274], [-1.218188, 7.268109, 11.699241], [-1.218445, 7.26806, 13.438169], [-2.842482, 6.796747, 13.920177], [-1.5e-05, 6.096223, 7.000313], [1.624253, 6.565183, 7.48254], [1.624703, 6.565235, 9.22032], [0.406146, 7.737562, 10.460146], [1.624012, 6.565568, 11.698114], [1.625085, 6.565851, 13.436795], [0.001226, 6.097218, 13.921137], [2.842064, 5.393104, 7.000188], [4.466752, 5.861701, 7.481898], [4.467213, 5.861827, 9.220383], [3.248996, 7.03456, 10.460314], [4.467582, 5.862528, 11.696338], [4.469913, 5.861746, 13.43398], [2.846225, 5.394519, 13.912219], [5.685667, 4.689703, 7.000113], [7.310146, 5.15831, 7.482709], [7.310087, 5.158524, 9.220917], [6.091909, 6.330936, 10.460113], [7.310558, 5.157724, 11.69734], [7.310843, 5.15612, 13.435482], [5.686197, 4.68589, 13.909397], [-2.030029, 3.986391, 7.000248], [-0.406072, 4.455149, 7.482551], [-0.406418, 4.454826, 9.22039], [-1.624511, 5.627415, 10.460068], [-0.406183, 4.455878, 11.698941], [-0.405895, 4.456347, 13.437887], [-2.030538, 3.98389, 13.918732], [0.812609, 3.283191, 7.000052], [2.436719, 3.751547, 7.48261], [2.436473, 3.751376, 9.220645], [1.218158, 4.92408, 10.45974], [2.43686, 3.75238, 11.695442], [2.437783, 3.754061, 13.432283], [0.81447, 3.286379, 13.916883], [3.654781, 2.579013, 7.000104], [5.279542, 3.048078, 7.48155], [5.279604, 3.047996, 9.219917], [4.061205, 4.220719, 10.458694], [5.279506, 3.047629, 11.695105], [5.27857, 3.047024, 13.430072], [3.65412, 2.581403, 13.908031], [6.498142, 1.87554, 7.000113], [8.122529, 2.345218, 7.482018], [8.122346, 2.344772, 9.22086], [6.904289, 3.516883, 10.459419], [8.122561, 2.344533, 11.698975], [8.121144, 2.343252, 13.438529], [6.493892, 1.874659, 13.913591], [9.340931, 1.172806, 7.000117], [0.406887, 1.641118, 7.482532], [0.406255, 1.641248, 9.221122], [-0.812277, 2.81374, 10.46085], [0.405852, 1.642009, 11.699875], [0.405084, 1.643553, 13.439799], [9.340012, 1.172223, 13.921695], [1.62472, 0.468494, 7.000144], [3.24929, 0.937438, 7.481955], [3.249055, 0.937713, 9.220499], [2.03043, 2.110107, 10.460119], [3.248453, 0.937062, 11.697102], [3.24722, 0.93905, 13.435151], [1.623842, 0.471437, 13.919448], [-0.812131, 8.909108, 7.000187], [6.091747, 0.234457, 7.482761], [6.092097, 0.234373, 9.221093], [4.873293, 1.406391, 10.459228], [6.090943, 0.234108, 11.698186], [6.089304, 0.233802, 13.436723], [-0.81576, 8.91106, 13.918259], [2.029859, 8.206565, 7.0], [3.654826, 8.676275, 7.482598], [3.655032, 8.675932, 9.221219], [7.716397, 0.703386, 10.461065], [3.655179, 8.675488, 11.70054], [3.655609, 8.674052, 13.440672], [2.029891, 8.206854, 13.919785], [4.872903, 7.503085, 7.000124], [-4.061775, 7.971444, 7.482558], [-4.061446, 7.971919, 9.221013], [1.9e-05, 9.5e-05, 10.461429], [-4.060453, 7.972053, 11.699751], [-4.059099, 7.972377, 13.439275], [4.876384, 7.501052, 13.919131], [-3.208072, 6.266716, 18.826256], [-1.448494, 5.252317, 17.43529], [0.308967, 6.266955, 18.827757], [2.065628, 5.248997, 17.4381], [3.826098, 6.268391, 18.82453], [5.588659, 5.254761, 17.440264], [-1.448054, 3.219871, 18.824856], [0.309744, 2.199771, 17.435196], [2.06804, 3.216852, 18.825024], [3.830279, 2.198842, 17.440653], [5.591517, 3.218902, 18.823833], [7.353848, 2.203149, 17.437389], [0.310181, 0.168503, 18.823684], [-3.209029, 8.296289, 17.435274], [3.830774, 0.166532, 18.82604], [0.310693, 8.297492, 17.435571], [7.349041, 0.170653, 18.824849], [3.827877, 8.300707, 17.435133]]}}, "notes_on_the_results": {"warnings": ["One barrier is too near zero for this method to settle the type of alignment."]}, "run_times": ["r²SCAN+rVV10 relaxation of a free sheet in VASP, on 11×11 k-points (7 atoms): 274 s on 16 vCPUs (AMD EPYC).", "r²SCAN and HSE06 bands of a free sheet in VASP, on 18×18 k-points, 2 runs (2 to 7 atoms): 73 to 652 s each on 16 vCPUs (AMD EPYC).", "r²SCAN bands of a free sheet with spin–orbit coupling in VASP, on 36×36 k-points, 2 runs (2 to 7 atoms): 79 to 865 s each on 16 vCPUs (AMD EPYC).", "r²SCAN+rVV10 relaxation of a free sheet in VASP, on 9×9 k-points (2 atoms): 162 s on 16 vCPUs (AMD EPYC).", "r²SCAN+rVV10 search for the stack's spacing in VASP, on 2×2 k-points (109 atoms): 3,244 s on 16 vCPUs (Intel Xeon).", "r²SCAN+rVV10 relaxation of the stack in VASP, on 2×2 k-points (109 atoms): 3,187 s on 16 vCPUs (AMD EPYC).", "r²SCAN+rVV10 energy and dipole of the stack in VASP, on 2×2 k-points (109 atoms): 1,451 s on 16 vCPUs (AMD EPYC).", "r²SCAN+rVV10 energy and dipole of the stack's lower sheet in VASP, on 2×2 k-points (91 atoms): 1,149 s on 16 vCPUs (AMD EPYC).", "r²SCAN+rVV10 energy and dipole of the stack's upper sheet in VASP, on 2×2 k-points (18 atoms): 230 s on 16 vCPUs (Intel Xeon)."]}